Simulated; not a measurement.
{"formula": "Co3Si4", "space_group": "C2/m", "property": "magnetic moments under pressure", "method": {"name": "r²SCAN, from cells of slightly less and more volume with the shape and atoms relaxed, at 0 K", "program": "dft", "known_error": "In our tests of r²SCAN on three strongly magnetic metals, the net moment's fall with pressure was within 12% of the measured one in two of them, but three times too small in YFe₂, and in 29 crystals whose d ln m/d ln V was 1 or more, another meta-GGA found no magnetic order in half, and typically differed by a factor of two in the rest."}, "notes": ["The remaining notes are on the crystal's structure and ground state.", "r²SCAN puts the magnetic metals Cr, Fe and Co too low in energy beside many of their compounds, so one that has been made can seem unstable, most of all where that element is among its competing phases."], "caution": "The crystal's structure or ground state is in some doubt; see the notes after the results.", "structure": {"cell": {"a": 10.835, "b": 3.564, "c": 4.62, "beta": 103.82}, "sites": [["Co", "2a", 0, 0, 0], ["Co", "4i", 0.2136, 0, 0.3327], ["Si", "4i", 0.1795, 0, 0.8272], ["Si", "4i", 0.4346, 0, 0.6771]], "relaxed_in": "r²SCAN", "starting_structure": "a guess, made by putting other elements into a known structure and scaling its cell"}, "values": {"log_moment_slope_with_log_volume": 5.18, "hydrostatic_bulk_modulus_GPa": 171}, "ground_state": {"method": "r²SCAN", "program": "dft", "energy_above_hull_meV_per_atom": 235, "magnetic_order": "antiferromagnetic"}, "notes_on_the_results": {"notes": ["With 2% less and more volume (steps of 0.02 in ln V), and the shape and atoms relaxed, in the same magnetic order, the pressure changes by +3.60 and −3.26 GPa, which is a bulk modulus of 171 GPa. Each 1% of volume changes a by 0.33%, b by 0.34% and c by 0.28%, and the angles too.", "The integral of the spin density's size, which is 0.26 μB per atom, changes by −10.47% when squeezed and by +10.24% when stretched, so d ln m/d ln V is 5.18.", "The remaining notes are on the crystal's structure and ground state.", "Another structure of this formula, one built by analogy with a form of Rh₃Si₄, in space group Pnma, lies 159 meV per atom below the crystal.", "DFT often gives a metal weak moments that the real one lacks, so this one's may not be real."]}, "run_times": {"this_property": ["r²SCAN relaxation in a fixed cell, 9 runs (14 atoms, 540 k-points, spin-polarised): from 29 s (2 steps) to 51 s (5 steps) on 16 vCPUs (AMD EPYC), summing to 6.0 min."]}}